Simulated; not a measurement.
{"formula": "Rb2YbTe2", "space_group": "Ibam", "property": "Bader charges", "method": {"name": "r²SCAN+rVV10, with Bader's analysis of the density", "program": "our DFT code", "known_error": "In our tests on over 100 crystals, our DFT code's and VASP's mean charges of an element differed by 0.01 e in the median, and by about 0.3 e at most, in perchlorates, where our DFT code's match a calculation with all the electrons."}, "notes": ["A Bader charge is not an oxidation state: in a salt it's usually smaller, and in an alloy it also counts how the atoms share the space.", "Our own script averages the atoms' charges, and gives any maximum of the density on a bond between two like atoms of a non-metal or metalloid to those atoms.", "The values leave out spin–orbit coupling.", "The remaining notes are on the crystal's structure and ground state.", "r²SCAN binds trivalent Yb too weakly, by about 0.6 eV for each Yb atom beyond its usual error, and divalent YbCl₂ by 0.4, in our tests against measurement.", "r²SCAN puts ytterbium's filled 4f states too high, so the real gap may be much wider than r²SCAN's.", "The ground state's two gaps alone don't show whether spin–orbit coupling has inverted the bands.", "With spin–orbit coupling a gap in r²SCAN+rVV10 is usually too narrow, unless the bands are inverted, so it needn't be nearer the real one than the gap without."], "values": {"mean_charges_e": {"Rb": 0.78, "Yb": 1.33, "Te": -1.45}, "mean_basin_volumes_Å3": {"Rb": 33.3, "Yb": 20.7, "Te": 66.3}}, "structure": {"cell": {"a": 8.217, "b": 14.612, "c": 7.435}, "sites": [["Rb", "8j", 0.153, 0.354, 0], ["Yb", "4a", 0, 0, 0.25], ["Te", "8j", 0.2138, 0.1091, 0]], "relaxed_in": "r²SCAN+rVV10", "starting_structure": "a calculated one from the Open Quantum Materials Database"}, "ground_state": {"method": "r²SCAN+rVV10", "program": "our DFT code", "energy_above_hull_meV_per_atom": 77, "magnetic_order": "none"}, "run_times": {"this_property": ["Our DFT code, r²SCAN+rVV10 single point with Bader charges (10 atoms, 96 k-points): 99 s on 4 vCPUs (Intel Xeon)."]}}